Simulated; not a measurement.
{"reaction": "GeH3(NEtMe) → GeH3(NHMe) + C2H4", "what": "Loss of an alkene from NEtMe in (ethylmethylamino)germane, in the gas", "ligands": {"NEtMe": "ethylmethylamido", "NHMe": "methylamido"}, "about": "Each species is calculated as one uncharged molecule in vacuum, in its lowest form found, whatever its form in a real solid, liquid or vapour. Molecules are chosen to fill series, and some have never been made.", "series": ["Loss of an alkene from NEtMe in MH3(NEtMe), in the gas", "Loss of an alkene from X in GeH3X, in the gas", "Loss of an alkene from NEtMe in Ge(NEtMe)Z3, in the gas"], "method": {"program": "The DFT code, in Gaussian basis sets, with all electrons and scalar relativity (X2C).", "structures": "Shapes, conformers and spins were searched with the learned potential OrbMol-v2. The lowest few of each spin were then relaxed in PBE0-D3(BJ), which also gave the harmonic vibrations. That used x2c-TZVPPall on C and H, and the energies' basis on other atoms.", "energies": "Single points on those structures, each with a search for lower electronic states, in x2c-TZVPPall (quadruple zeta from K on) with added diffuse functions, and with no counterpoise correction. Open shells are unrestricted, and so is a singlet where that lowers it. Each species has the spin that is lowest in ωB97M-V, which is the main method. ωB97M(2) is a double hybrid.", "CCSD(T)": "On restricted Hartree–Fock orbitals, in x2c-TZVPPall, plus MP2's change on going to x2c-QZVPPall with added diffuse functions. Hf to Hg instead have cc-pwCVTZ-PP and cc-pwCVQZ-PP, with core potentials. The valence is correlated, with any shells just under it, and the rest is frozen. It isn't extrapolated to a complete basis.", "thermal_terms": "An ideal gas at 1 bar, of rigid rotors with PBE0-D3(BJ)'s unscaled harmonic vibrations. The entropy of modes under about 100 cm⁻¹ is damped by Grimme's formula. Only one conformer counts, so entropies and free energies of floppy molecules are rough. All the methods share these terms, and the spin–orbit shift.", "charges_and_bond_orders": "Intrinsic charges and spin populations come from the DFT code's own form of intrinsic atomic orbitals, and bond orders are Wiberg–Mayer indices in similar orbitals.", "spin_orbit_coupling": "Only degenerate radicals' first-order lowering is counted, from their PBE0 orbitals, or for a free atom from the DFT code's built-in PBE atom."}, "check_against_measurements": "This kind of step is unchecked, as the check had no such case. On 16 measured enthalpies of reductive elimination (of H2, CH4, SiH4 or a halogen, mostly from groups 13 and 14), ωB97M-V is off by a mean of 11 kJ/mol (3.7%), and passes the marks that were set beforehand.", "check_of_the_search": "Of 139 random reactions that were searched again, with 2.5 times the effort and other random starts, 0 of 263 species and 2 of 32 saddles came out over 4 kJ/mol lower. The largest fall in a barrier was 41 kJ/mol (13%). The reaction enthalpies moved by a mean of 0.1 kJ/mol (0.04%). That leaves out 1 whose repeat hadn't ended.", "products_less_reactants": {"enthalpy_at_298_K_kJ_per_mol": {"ωB97M-V": 77.3, "PBE0-D3(BJ)": 90.4, "r²SCAN-D4": 82.1, "ωB97M(2)": 80.2, "CCSD(T)": 75.1}, "agreement": "The 5 values agree on its sign. They span 15 kJ/mol, or 20% of ωB97M-V's.", "its_parts_kJ_per_mol": {"ωB97M-V electronic energy": 87.3, "spin–orbit shift": 0.0, "PBE0-D3(BJ) zero-point energy": -13.7, "heating to 298 K": 3.7}, "PBE0-D3(BJ)_entropy_at_298_K_J_per_mol_K": 163, "ωB97M-V_Gibbs_energy_at_1_bar_kJ_per_mol": {"298 K": 29, "500 K": -5, "700 K": -38}, "D3(BJ)_dispersion's_part_of_PBE0's_value_kJ_per_mol": 10.6}, "barrier": {"path": "One step, in the reactant's spin, in which a hydrogen moves from the alkyl group's second carbon to the ligand's donor atom, whose bond to that group breaks. No other mechanism was searched, and one may be faster.", "search": "It's the lowest found in 16 tries with the learned potential OrbMol-v2, refined in PBE0-D3(BJ). Only the potential's own saddle, which lies close by, was followed downhill to both sides.", "check_against_measurements": "This kind of step is unchecked, as the check had no such case. A check on 9 measured activation energies (of β-hydride elimination from alkyls of B, Al and Ga, and of the decay of SiH4, Si2H6 and GeH4) missed its marks, as only 5 gave a saddle in PBE0. With ωB97M-V added for such saddles, 9 of the same cases give one, and ωB97M-V is off by a mean of 10 kJ/mol (6.3%), and most on Si2H6, whose saddle lies under its products. Its changes between like molecules are 83% off, and too few are clear for a verdict.", "from_the_separate_reactants_to_the_saddle_without_tunnelling": {"enthalpy_at_298_K_kJ_per_mol": {"ωB97M-V": 268.2, "PBE0-D3(BJ)": 261.1, "r²SCAN-D4": 254.6, "ωB97M(2)": 269.5, "CCSD(T)": 267.9}, "agreement": "The 5 values agree on its sign. They span 15 kJ/mol, or 6% of ωB97M-V's.", "its_parts_kJ_per_mol": {"ωB97M-V electronic energy": 284.1, "spin–orbit shift": 0.0, "PBE0-D3(BJ) zero-point energy": -15.6, "heating to 298 K": -0.3}, "PBE0-D3(BJ)_entropy_at_298_K_J_per_mol_K": -3, "ωB97M-V_Gibbs_energy_at_1_bar_kJ_per_mol": {"298 K": 269, "500 K": 270, "700 K": 270}, "D3(BJ)_dispersion's_part_of_PBE0's_value_kJ_per_mol": -1.6}, "saddle_in_PBE0-D3(BJ)": {"imaginary_wavenumber_cm⁻¹": 1014, "breaking": [{"bond": "C–H", "length_Å": 1.732, "order": 0.28}, {"bond": "N–C", "length_Å": 1.565, "order": 0.84}], "forming": [{"bond": "N–H", "length_Å": 1.139, "order": 0.57}], "moving_hydrogen's_intrinsic_charge_e": 0.29, "centre's_intrinsic_charge_e": 0.58, "atoms_Å": "Ge 0.000 0.000 0.000; H 1.208 0.367 0.846; H -0.272 1.040 -1.082; H 0.106 -1.399 -0.593; C -1.804 0.616 3.438; C -1.663 1.242 2.103; N -1.470 -0.027 1.206; C -2.740 -0.474 0.620; H -1.375 -0.539 2.219; H -2.792 0.682 3.885; H -1.023 0.876 4.149; H -2.521 1.782 1.695; H -0.767 1.855 1.966; H -2.620 -1.446 0.142; H -3.464 -0.566 1.434; H -3.107 0.245 -0.113"}}, "rates": {"method": "Transition-state theory for this one path, with no tunnelling or recrossing. It's capped where the step or its reverse would outrun the collisions of hard spheres 5 Å across. It's the forward rate alone, in the high-pressure limit, so a small molecule at a reactor's pressure can be far slower, and a surface far faster. The rates aren't checked against measurements, and an error of 10 kJ/mol changes one 8-fold at 300 °C. The methods share their entropies, whose error can be tenfold too, and isn't in the spread.", "200 °C": {"log10_of_the_rate_per_s": {"ωB97M-V": -16.8, "PBE0-D3(BJ)": -16.0, "r²SCAN-D4": -15.3, "ωB97M(2)": -16.9, "CCSD(T)": -16.7}, "spread_across_methods_in_powers_of_ten": 1.6, "in_ωB97M-V": {"set_by": "the saddle", "ΔH_kJ_per_mol": 269, "log10_of_the_prefactor_of_exp(−ΔH/RT)_per_s": 12.9}}, "300 °C": {"log10_of_the_rate_per_s": {"ωB97M-V": -11.5, "PBE0-D3(BJ)": -10.9, "r²SCAN-D4": -10.3, "ωB97M(2)": -11.6, "CCSD(T)": -11.5}, "spread_across_methods_in_powers_of_ten": 1.4, "in_ωB97M-V": {"set_by": "the saddle", "ΔH_kJ_per_mol": 269, "log10_of_the_prefactor_of_exp(−ΔH/RT)_per_s": 13.0}}, "400 °C": {"log10_of_the_rate_per_s": {"ωB97M-V": -7.8, "PBE0-D3(BJ)": -7.3, "r²SCAN-D4": -6.8, "ωB97M(2)": -7.9, "CCSD(T)": -7.8}, "spread_across_methods_in_powers_of_ten": 1.2, "in_ωB97M-V": {"set_by": "the saddle", "ΔH_kJ_per_mol": 269, "log10_of_the_prefactor_of_exp(−ΔH/RT)_per_s": 13.0}}}, "species": [{"species": "GeH3(NEtMe)", "name": "(ethylmethylamino)germane", "formula": "C3H11GeN", "spin": "singlet", "starts_relaxed": {"by the learned potential": 24, "by DFT, until clearly higher": 3}, "in_PBE0-D3(BJ)": {"bonds_to_the_centre": [{"ligand": "H", "count": 2, "distances_Å": {"Ge–H": 1.527}, "bond_order": 0.96, "relaxed_force_constant_N_per_m": 270, "ligand's_intrinsic_charge_e": -0.09}, {"ligand": "H", "count": 1, "distances_Å": {"Ge–H": 1.543}, "bond_order": 0.91, "relaxed_force_constant_N_per_m": 249, "ligand's_intrinsic_charge_e": -0.13}, {"ligand": "NEtMe", "count": 1, "distances_Å": {"Ge–N": 1.836}, "bond_order": 0.88, "relaxed_force_constant_N_per_m": 324, "ligand's_intrinsic_charge_e": -0.31}], "angles_degrees": {"H–Ge–H": [109, 112], "H–Ge–N": [107, 113]}, "centre's_charge_e": {"intrinsic": 0.62, "Bader": 1.6}, "dipole_moment_D": 0.49, "highest_filled_level_eV": -6.27, "orbital_gap_eV": 6.04, "zero_point_energy_kJ_per_mol": 351.0, "entropy_at_298_K_J_per_mol_K": 371, "strongest_harmonic_infrared_bands_[cm⁻¹,km/mol]": [[841, 190], [2074, 164], [2152, 89], [2162, 123], [2950, 90]], "atoms_Å": "Ge 0.000 0.000 0.000; H -1.359 -0.517 0.468; H 0.864 0.479 1.164; H -0.219 1.165 -0.987; C 3.104 -2.437 -1.156; C 2.264 -1.171 -1.122; N 0.878 -1.418 -0.768; C 0.135 -2.115 -1.794; H 3.052 -2.953 -0.196; H 2.771 -3.127 -1.932; H 4.148 -2.192 -1.363; H 2.692 -0.491 -0.379; H 2.343 -0.658 -2.097; H 0.542 -3.117 -1.959; H 0.139 -1.591 -2.764; H -0.905 -2.241 -1.484"}}, {"species": "GeH3(NHMe)", "name": "(methylamino)germane", "formula": "CH7GeN", "spin": "singlet", "starts_relaxed": {"by the learned potential": 16, "by DFT, until clearly higher": 1}, "in_PBE0-D3(BJ)": {"bonds_to_the_centre": [{"ligand": "H", "count": 2, "distances_Å": {"Ge–H": 1.528}, "bond_order": 0.95, "relaxed_force_constant_N_per_m": 269, "ligand's_intrinsic_charge_e": -0.1}, {"ligand": "H", "count": 1, "distances_Å": {"Ge–H": 1.54}, "bond_order": 0.91, "relaxed_force_constant_N_per_m": 252, "ligand's_intrinsic_charge_e": -0.13}, {"ligand": "NHMe", "count": 1, "distances_Å": {"Ge–N": 1.834}, "bond_order": 0.91, "relaxed_force_constant_N_per_m": 323, "ligand's_intrinsic_charge_e": -0.32}], "angles_degrees": {"H–Ge–H": [109, 110, 112], "H–Ge–N": [107, 113]}, "centre's_charge_e": {"intrinsic": 0.63, "Bader": 1.6}, "dipole_moment_D": 0.85, "highest_filled_level_eV": -6.68, "orbital_gap_eV": 6.43, "zero_point_energy_kJ_per_mol": 203.1, "entropy_at_298_K_J_per_mol_K": 315, "strongest_harmonic_infrared_bands_[cm⁻¹,km/mol]": [[533, 90], [849, 119], [2085, 165], [2152, 86], [2164, 128]], "atoms_Å": "Ge 0.000 0.000 0.000; H -0.026 -0.106 -1.524; H -0.888 1.185 0.423; H 1.418 0.206 0.525; C -1.962 -1.986 0.352; N -0.594 -1.608 0.652; H -2.726 -1.344 0.812; H -2.119 -1.959 -0.729; H -2.149 -3.013 0.675; H -0.379 -1.733 1.630"}}, {"species": "C2H4", "name": "ethylene", "formula": "C2H4", "smiles": "C=C", "spin": "singlet"}], "run_times": ["search over shapes, conformers and spins, with the learned potential OrbMol-v2, 3 runs (6 to 16 atoms): 14 to 77 s each on 4 vCPUs (AMD EPYC).", "PBE0-D3(BJ) relaxations and vibrations, in the DFT code (16 atoms): 219 s on 8 vCPUs (AMD EPYC).", "single points in four functionals, with PBE0's charges and bond orders, in the DFT code, 2 runs (16 atoms): 54 to 91 s each on 8 vCPUs (AMD EPYC).", "PBE0-D3(BJ) relaxations and vibrations, in the DFT code, 2 runs (6 to 10 atoms): 10 to 108 s each on 4 vCPUs (AMD EPYC).", "single points in four functionals, with PBE0's charges and bond orders, in the DFT code, 2 runs (6 to 10 atoms): 17 to 68 s each on 4 vCPUs (AMD EPYC).", "CCSD(T) in a triple-zeta basis, and MP2 in a quadruple-zeta one, in the DFT code, 2 runs (16 atoms): 86 to 102 s each on 16 vCPUs (AMD EPYC).", "CCSD(T) in a triple-zeta basis, and MP2 in a quadruple-zeta one, in the DFT code (10 atoms): 25 s on 8 vCPUs (AMD EPYC).", "CCSD(T) in a triple-zeta basis, and MP2 in a quadruple-zeta one, in the DFT code (6 atoms): 5 s on 4 vCPUs (AMD EPYC).", "search for the saddle point, with the learned potential OrbMol-v2 (16 atoms): 214 s on 4 vCPUs (AMD EPYC).", "PBE0-D3(BJ) saddle search and vibrations, in the DFT code (16 atoms): 88 s on 8 vCPUs (AMD EPYC)."]}